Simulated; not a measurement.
{"formula": "TlRhMo2O8", "space_group": "P-3m1", "property": "Bader charges", "method": {"name": "r²SCAN, with Bader's analysis of the density", "program": "our DFT code", "known_error": "In our tests on over 100 crystals, our DFT code's and VASP's mean charges of an element differed by 0.01 e in the median, and by about 0.3 e at most, in perchlorates, where our DFT code's match a calculation with all the electrons."}, "notes": ["Sites are numbered by element in the order of the structure's list, and are given only where an element's atoms differ by 0.05 e or more.", "A Bader charge is not an oxidation state: in a salt it's usually smaller, and in an alloy it also counts how the atoms share the space.", "Our own script averages the atoms' charges, and gives any maximum of the density on a bond between two like atoms of a non-metal or metalloid to those atoms.", "The values leave out spin–orbit coupling.", "The remaining notes are on the crystal's structure and ground state.", "In our tests on compounds of Rh, Ir, Pd, Pt or Au with oxygen or a halogen, the gap in r²SCAN was typically 30 to 50% narrower than HSE06's, which may itself be too wide."], "values": {"mean_charges_e": {"Tl": 0.88, "Rh": 1.65, "Mo": 2.71, "O": -0.99}, "charges_of_unlike_sites_e": {"O1": -0.94, "O2": -1.01}, "mean_basin_volumes_Å3": {"Tl": 28.3, "Rh": 11.3, "Mo": 11.7, "O": 16.9}}, "structure": {"cell": {"a": 5.702, "c": 7.348}, "sites": [["Tl", "1a", 0, 0, 0], ["Rh", "1b", 0, 0, 0.5], ["Mo", "2d", "1/3", "2/3", 0.2661], ["O", "2d", "1/3", "2/3", 0.0315], ["O", "6i", 0.1617, 0.8383, 0.3399]], "relaxed_in": "r²SCAN", "starting_structure": "a calculated one from the Alexandria database"}, "ground_state": {"method": "r²SCAN", "program": "our DFT code", "energy_above_hull_meV_per_atom": 19, "magnetic_order": "none"}, "notes_on_the_results": {"notes": ["The basins leave out 4% of the cell, where the density is under 0.001 electrons per bohr³."]}, "run_times": {"this_property": ["Our DFT code, r²SCAN single point with Bader charges (12 atoms, 240 k-points): 22 s on 4 vCPUs (Intel Xeon)."]}}